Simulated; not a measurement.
{"formula": "HoCoO3", "space_group": "Pnma", "property": "relaxed structure and ground state", "method": {"name": "r²SCAN+D3", "program": "our DFT code", "in_general": "The crystal is relaxed with density functional theory in our DFT code, a plane-wave PAW code, using r²SCAN+D3, with spin. That is r²SCAN, a meta-GGA functional, with the D3(BJ) correction for dispersion forces. DFT starts from a learned potential's guess (PET-MAD or PET-OMat) where that lies near the starting structure, and from the starting structure too where the guess goes far. A few collinear magnetic orders are tried wherever a moment survives, and the relaxation keeps the starting symmetry unless such an order lowers it. All this is at 0 K, for perfectly ordered crystals, without zero-point energy, spin–orbit coupling or a Hubbard U. D3 adds an attraction between pairs of atoms, whose strength goes by their elements and their numbers of neighbours. It is used with Becke–Johnson damping and without its three-body term. D4 has one, but its pair terms differ too, since they depend on charges and have other fitted numbers. In the binding between layers, chains or molecules, that difference outweighed the triples in about half of 38 crystals that we compared. For some elements the pairs' strength can change abruptly with the number of neighbours, which put steps of up to 75 meV per atom in the energies of their measured crystals as we scaled the cells. Such steps turned up with Cr, Mn, Fe, Co, Ni, Ge, Mo, Tc, Ru, Pd, In, Sn, W, Re, Tl and Pb, though seldom with some of them.", "caveats": ["Holding 4f in the core leaves false steps in formation energy. Beyond La's own error against measurement, our sesquioxides in plain r²SCAN are bound too weakly by 0.4 eV for each Pr, 0.25 for Nd and 0.1 for Sm, and too strongly by up to 0.1 for Tb to Er and 0.2 for Tm.", "The steps are smaller in alloys. The energy above competing phases mostly cancels these steps. A frozen 4f shell overstates the lanthanides' contraction. In our r²SCAN tests against measured cells, insulators' volumes were typically 2% too large with Pr or Nd and 1 to 2% too small with Dy to Tm, against 0.5% too large with Y, La or Lu.", "Our PAW files hold the 4f electrons of Ho in the core, as those of a trivalent ion, so its 4f moments and levels are left out unless a method treats that shell by name."]}, "notes": ["Ho is calculated as trivalent, with its 4f electrons held in the core, so their moment and levels are left out. Its PAW file is pslibrary's, regenerated by Quantum ESPRESSO 7.5's atomic code with an added f projector that was set by agreement with VASP.", "Holding 4f in the core leaves false steps in formation energy. Beyond La's own error against measurement, our sesquioxides in plain r²SCAN are bound too weakly by 0.4 eV for each Pr, 0.25 for Nd and 0.1 for Sm, and too strongly by up to 0.1 for Tb to Er and 0.2 for Tm. Gd's and Lu's, with 4f in the valence, are 0.15 and 0.2 too weak on that scale. The steps are smaller in alloys. The energy above competing phases mostly cancels these steps. A frozen 4f shell overstates the lanthanides' contraction. In our r²SCAN tests against measured cells, insulators' volumes were typically 2% too large with Pr or Nd and 1 to 2% too small with Dy to Tm, against 0.5% too large with Y, La or Lu.", "The dispersion term of r²SCAN+D3 can change abruptly with an atom's number of neighbours. As we scaled measured crystals' cells, this put steps of up to 15 meV per atom in the energies of some with Co. We didn't check this crystal or its elements' references for such a step. One could make its cell and energy wrong."], "structure": {"cell": {"a": 5.399, "b": 7.302, "c": 5.074}, "sites": [["Ho", "4c", 0.0735, 0.25, 0.4794], ["Co", "4a", 0, 0, 0], ["O", "4c", 0.4732, 0.25, 0.6002], ["O", "8d", 0.1985, 0.55, 0.692]], "relaxed_in": "r²SCAN+D3", "starting_structure": "a measured one from the Crystallography Open Database", "before_relaxation": {"space_group": "Pnma", "cell": {"a": 5.416, "b": 7.375, "c": 5.144}, "sites": [["Ho", "4c", 0.068, 0.25, 0.482], ["Co", "4a", 0, 0, 0], ["O", "4c", 0.4747, 0.25, 0.5957], ["O", "8d", 0.1999, 0.5485, 0.6952]]}}, "values": {"volume_Å3_per_atom": 10.0, "density_g_per_cm3": 9.03, "formation_energy_eV_per_atom": -2.699, "band_gap_eV": 1.06, "least_direct_gap_eV": 1.06, "magnetic_order_without_4f_moments": "none"}, "measured": ["Measured at an unlisted temperature: a = 5.416 Å, b = 7.375 Å and c = 5.144 Å (Alonso et al., Journal of Materials Chemistry 16, 1555, 2006; COD 7221402). The relaxed volume is 2.6% smaller. In the measured cell, the relaxed fractional coordinates put every atom within 0.04 Å of its measured place."], "notes_on_the_results": {"notes": ["Relaxed HoCoO₃: space group Pnma, 20 atoms in the primitive cell, 10.00 Å³ per atom, 9.03 g/cm³", "Neighbours: Ho has 8 O at 2.20 to 2.53 Å [1 more O at 2.99 Å]. Co has 6 O (2 at 1.90 and 4 at 1.93 Å) [CoO₆ octahedron]. O1 has 2 Co at 1.90 Å (148° apart) and 2 Ho at 2.20 and 2.24 Å. O2 has 2 Co at 1.93 Å (147° apart) and 3 Ho (1 at 2.25, 1 at 2.40 and 1 at 2.53 Å). The shortest Ho–Co distance is 2.94 Å, Ho–Ho 3.56 Å and Co–Co 3.65 Å.", "Formation energy: −2.699 eV per atom, from hcp Ho (space group P6_3/mmc, with weak ferromagnetic 5d moments in r²SCAN+D3), ferromagnetic fcc Co (space group Fm-3m; r²SCAN+D3 puts this form 24 meV per atom lower than hcp Co) and O₂ molecules.", "Magnetism: no moments. Ho's 4f moment is left out, since its 4f electrons are held in the core.", "This is the lowest state found from six collinear starts. With each relaxed and with the full k-points, this state lies 316 meV per Co below parallel spins.", "Band gap (r²SCAN+D3): 1.06 eV, direct, at Γ."]}, "run_times": {"this_calculation": ["Our DFT code, r²SCAN+D3 single point, 5 runs (20 atoms): from 6 s (36 k-points, light settings) to 39 s (54 k-points, spin-polarised) on 4 vCPUs (AMD EPYC), summing to 2.1 min.", "Our DFT code, r²SCAN+D3 single point, 5 runs (spin-polarised): from 9 s (20 atoms, 90 k-points, light settings) to 62 s (40 atoms, 48 k-points, light settings) on 16 vCPUs (AMD EPYC), summing to 2.3 min.", "Our DFT code, r²SCAN+D3 relaxation, 4 runs (20 atoms): from 14 s (200 k-points, 5 steps) to 46 s (180 k-points, spin-polarised, 11 steps) on 16 vCPUs, summing to 2.3 min.", "Our DFT code, r²SCAN+D3 single point with band energies (20 atoms, 54 k-points, bands at 80 k-points): 9 s on 16 vCPUs (Intel Xeon).", "Our DFT code, r²SCAN+D3 single point with band energies (20 atoms, 54 k-points, bands at 16 k-points): 10 s on 4 vCPUs (AMD EPYC).", "s-dftd3, D3 dispersion energies at several volumes (20 atoms): 2 s on 4 vCPUs (Intel Xeon).", "Together these used 86 vCPU-minutes."]}}